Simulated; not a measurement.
{"molecule": "SnF(NH2)3", "what": "The cross section and rate for the ionisation of triamidofluorotin by electrons, with its polarisability, in the gas", "formula": "H6FN3Sn", "ligands": {"NH2": "amido"}, "about": "Each species is calculated as one molecule in vacuum, in its lowest form found. Molecules are chosen to fill series, and some have never been made.", "series": ["The ions of MF(NH2)3, in the gas", "The ions of Sn(NH2)3X, in the gas", "The ions of SnFX3, in the gas", "The ions of SnF₄₋ₙ(NH2)ₙ, in the gas", "The ions of SnF(NH2)ₙ, in the gas"], "method": {"structure": "The lowest form found of the neutral, a singlet, from starts that the learned potential OrbMol-v2 proposed. It was relaxed in ωB97X-D3(BJ), in PySCF.", "cross_section": "The binary-encounter-Bethe (BEB) model of Kim and Rudd (Phys. Rev. A 50, 3954), a formula with no fitted constant, on the binding and kinetic energies of Hartree–Fock orbitals from PySCF 2.15.1. Those are in def2-TZVP. The level with the largest share (74%) of the orbital that ωB97X-D3(BJ)'s ion lacks is moved to ωB97M-V's vertical ionisation energy, as is any that lies above that, and the others keep Hartree–Fock's energies, which are often too deep. The rates depend strongly on those levels, so they're rougher than the peak. It's the total over all the ions that a collision gives, but leaves out excitation followed by autoionisation. Orbitals of like energies are listed together. Atoms beyond Ne have that basis uncontracted, and SBKJC core potentials, after Huo and Kim (Chem. Phys. Lett. 319, 576). Ionisation from those cores is left out.", "on_G₀W₀'s_levels": "The same sum, on ωB97X-D3(BJ)'s orbitals in that basis, with their binding energies from PySCF's G₀W₀ (density-fitted, by analytic continuation), and with no level moved. Each estimates a band of the photoelectron spectrum, without spin–orbit coupling, though beyond about 20 eV a real band often breaks up into satellites. Levels that DFT puts deeper than 40 eV only keep DFT's energies, and are marked so. A level's make-up is Löwdin's, in the free atoms' orbitals.", "dipole_and_polarisability": "ωB97M-V without its VV10 term, in PySCF, with all electrons in x2c-TZVPPall and diffuse functions. The polarisability is the electronic part alone, from the dipole in small static fields."}, "checks_against_measurements": ["On 13 measured peak cross sections of main-group molecules (etchants, CO2 and halides of Si, Ga, Ge and Sn), BEB on Hartree–Fock's levels is off by a mean of 1.54 Å² (20.6%), and it misses the limits that were set beforehand (20% in values, 50% in their differences, and 85% of those with the right sign). Its mean signed error is -9.8%, and its largest is 3.71 Å². Its differences between related molecules are 38% off, and 10 of the 11 that are clearly not zero have the right sign. On those 13, BEB on G₀W₀'s levels is off by 22.7%, and misses the limits too. On 7 more (alcohols, oxides of nitrogen and C2H2), which are too few to judge, the two are off by 12.5% and 20.6%, or 16.1% and 19.5% with a rough value for SiMe4.", "The rates, and the cross sections away from the peak, aren't checked.", "On 240 measured photoelectron bands up to 20 eV, of 50 small closed-shell molecules with no metal (matched in order), G₀W₀ is off by a mean of 0.24 eV (1.6%) and at most 1.0 eV, which passes the limit of 3% that was set beforehand. On 58 measured first bands of closed shells, many with heavy atoms, G₀W₀ is off by a mean of 0.15 eV (1.3%) and at most 0.5 eV, which passes the limit of 3% that was set beforehand. Radicals' aren't checked.", "On 16 measured polarisabilities (of hydrides, halides, three metallocenes and OsO4), ωB97M-V is off by a mean of 0.31 Å³ (3.6%), which passes the limit of 6% that was set beforehand, as do its trends. It had no case like this one, so this counts as unchecked."], "vertical_ionisation_energy_eV": {"ωB97M-V": 10.17, "PBE0-D3(BJ)": 9.7, "r²SCAN-D4": 9.32, "B2GP-PLYP-D3(BJ)": 10.14, "CCSD(T)": 10.23}, "Hartree–Fock_orbitals_[binding_eV,kinetic_eV,electrons]": [[11.4, 40.8, 4, "moved to the ionisation energy"], [11.6, 42.9, 2], [14.3, 40.8, 4], [16.0, 59.0, 2], [16.1, 77.1, 4], [17.7, 35.3, 6], [18.8, 41.2, 2], [30.6, 48.3, 6], [40.7, 104.0, 2], [423.1, 601.9, 6], [713.6, 1013.4, 2]], "BEB_cross_section_Å²": {"12 eV": 0.44, "15 eV": 1.39, "20 eV": 3.57, "30 eV": 7.23, "50 eV": 10.6, "70 eV": 11.5, "100 eV": 11.5, "200 eV": 9.46, "500 eV": 5.71, "1000 eV": 3.5}, "its_peak": {"eV": 82, "Å²": 11.6}, "BEB_rate_coefficient_for_Maxwellian_electrons_m³_per_s": {"kT = 2 eV": {"value": 2.3e-16, "with_the_methods'_highest_and_lowest_ionisation_energies": [2.3e-16, 3.7e-16]}, "kT = 3 eV": {"value": 2e-15, "with_the_methods'_highest_and_lowest_ionisation_energies": [1.9e-15, 2.6e-15]}, "kT = 5 eV": {"value": 1.3e-14, "with_the_methods'_highest_and_lowest_ionisation_energies": [1.3e-14, 1.6e-14]}, "kT = 10 eV": {"value": 7.3e-14, "with_the_methods'_highest_and_lowest_ionisation_energies": [7.2e-14, 8e-14]}}, "on_G₀W₀'s_levels": {"G₀W₀_levels_[binding_eV,kinetic_eV,electrons,make-up]": [[10.4, 43.5, 6, "90% N 2p"], [13.3, 63.4, 4, "51% F 2p, 39% N 2p"], [14.1, 55.6, 4, "44% F 2p, 38% N 2p"], [14.5, 66.4, 2, "66% F 2p, 21% N 2p"], [16.7, 35.8, 6, "64% N 2p, 31% H 1s"], [17.4, 33.6, 2, "49% N 2p, 27% Sn 5s"], [26.7, 49.1, 6, "61% N 2s, 28% H 1s"], [34.8, 104.4, 2, "91% F 2s"], [391.8, 601.4, 6, "100% N 1s", "DFT's"], [672.0, 1012.9, 2, "100% F 1s", "DFT's"]], "BEB_cross_section_Å²": {"12 eV": 0.466, "15 eV": 1.6, "20 eV": 4.2, "30 eV": 8.17, "50 eV": 11.7, "70 eV": 12.7, "100 eV": 12.6, "200 eV": 10.3, "500 eV": 6.23, "1000 eV": 3.81}, "its_peak": {"eV": 81, "Å²": 12.8}, "BEB_rate_coefficient_for_Maxwellian_electrons_m³_per_s": {"kT = 2 eV": 2.6e-16, "kT = 3 eV": 2.2e-15, "kT = 5 eV": 1.5e-14, "kT = 10 eV": 8.2e-14}, "agreement": "Its first level, at 10.41 eV, is 2% above ωB97M-V's vertical ionisation energy without its spin–orbit shift. Its peak is 10% above that on Hartree–Fock's levels, and its rate at kT = 3 eV is 13% above theirs."}, "in_ωB97M-V": {"dipole_moment_D": 0.63, "mean_polarisability_Å³": 9.47}, "atoms_in_ωB97X-D3(BJ)_Å": "Sn 0.000 0.000 0.000; F 0.569 -0.223 1.840; N -1.913 -0.558 -0.127; H -2.045 -1.465 -0.556; H -2.420 -0.534 0.748; N 0.218 1.927 -0.477; H 0.869 2.434 0.107; H -0.655 2.437 -0.513; N 1.158 -1.157 -1.144; H 1.599 -1.925 -0.656; H 1.865 -0.646 -1.655", "run_times": ["ωB97X-D3(BJ) relaxations of a neutral species, with its vibrations, and its single points in four functionals and with spin–orbit coupling, and its ions at that structure, its Hartree–Fock orbitals and its dipole in small fields, in PySCF (11 atoms): 707 s on 8 vCPUs (AMD EPYC).", "ωB97X-D3(BJ) single points of a neutral and its cation, with the neutral's Hartree–Fock orbitals and G0W0 levels, in PySCF (11 atoms): 189 s on 4 vCPUs (Intel Xeon)."]}